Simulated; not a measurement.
{"formula": "CsLiSeO3·2H2O", "space_group": "Cm", "property": "Bader charges", "method": {"name": "r²SCAN, with Bader's analysis of the density", "program": "our DFT code", "known_error": "In our tests on over 100 crystals, our DFT code's and VASP's mean charges of an element differed by 0.01 e in the median, and by about 0.3 e at most, in perchlorates, where our DFT code's match a calculation with all the electrons."}, "notes": ["Sites are numbered by element in the order of the structure's list, and are given only where an element's atoms differ by 0.05 e or more.", "A Bader charge is not an oxidation state: in a salt it's usually smaller, and in an alloy it also counts how the atoms share the space.", "Our own script averages the atoms' charges, and gives any maximum of the density on a bond between two like atoms of a non-metal or metalloid to those atoms.", "The remaining notes are on the crystal's structure and ground state.", "The gap in r²SCAN is typically 20 to 30% too narrow, by our tests."], "values": {"mean_charges_e": {"Cs": 0.89, "Li": 0.9, "H": 0.63, "Se": 2.0, "O": -1.26}, "charges_of_unlike_sites_e": {"O1": -1.31, "O2": -1.33, "O3": -1.2, "O4": -1.23}, "mean_basin_volumes_Å3": {"Cs": 37.6, "Li": 3.1, "H": 1.8, "Se": 17.9, "O": 18.7}}, "structure": {"cell": {"a": 12.145, "b": 5.839, "c": 4.677, "beta": 105.83}, "sites": [["Cs", "2a", 0, 0, 0], ["Li", "2a", 0.3129, 0, 0.3549], ["H", "2a", 0.5222, 0, 0.4288], ["H", "2a", 0.5226, 0, 0.7709], ["H", "4b", 0.2277, 0.1296, 0.7684], ["Se", "2a", 0.7316, 0, 0.2779], ["O", "2a", 0.2118, 0, 0.6275], ["O", "2a", 0.4729, 0, 0.5653], ["O", "2a", 0.5867, 0, 0.1444], ["O", "4b", 0.2726, 0.2722, 0.1065]], "relaxed_in": "r²SCAN", "starting_structure": "a calculated one from the Open Quantum Materials Database"}, "ground_state": {"method": "r²SCAN", "program": "our DFT code", "energy_above_hull_meV_per_atom": 0, "magnetic_order": "none"}, "run_times": {"this_property": ["Our DFT code, r²SCAN single point with Bader charges (12 atoms, 240 k-points): 37 s on 4 vCPUs (Intel Xeon)."]}}